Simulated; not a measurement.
{"formula": "Nb6FePd", "space_group": "I4/mmm", "property": "Bader charges", "method": {"name": "r²SCAN, with Bader's analysis of the density", "program": "our DFT code", "known_error": "In our tests on over 100 crystals, our DFT code's and VASP's mean charges of an element differed by 0.01 e in the median, and by about 0.3 e at most, in perchlorates, where our DFT code's match a calculation with all the electrons."}, "notes": ["Sites are numbered by element in the order of the structure's list, and are given only where an element's atoms differ by 0.05 e or more.", "A Bader charge is not an oxidation state: in a salt it's usually smaller, and in an alloy it also counts how the atoms share the space.", "Our own script averages the atoms' charges, and gives any maximum of the density on a bond between two like atoms of a non-metal or metalloid to those atoms.", "Electrons between the atoms, as in an electride, count as an atom's unless the density has a maximum there.", "The remaining notes are on the crystal's structure and ground state.", "r²SCAN puts the magnetic metals Cr, Fe and Co too low in energy beside many of their compounds, so one that has been made can seem unstable, most of all where that element is among its competing phases.", "r²SCAN can give a metal moments that are too large, or that the real one lacks, and can choose the wrong order."], "structure": {"cell": {"a": 4.656, "c": 12.51}, "sites": [["Nb", "4e", 0, 0, 0.2466], ["Nb", "8g", 0, 0.5, 0.1233], ["Fe", "2a", 0, 0, 0], ["Pd", "2b", 0, 0, 0.5]], "relaxed_in": "r²SCAN", "starting_structure": "a calculated one from the Alexandria database"}, "values": {"mean_charges_e": {"Nb": 0.31, "Fe": -0.57, "Pd": -1.31}, "charges_of_unlike_sites_e": {"Nb1": 0.04, "Nb2": 0.45}, "mean_basin_volumes_Å3": {"Nb": 16.7, "Fe": 15.8, "Pd": 19.8}}, "ground_state": {"method": "r²SCAN", "program": "our DFT code", "energy_above_hull_meV_per_atom": 102, "magnetic_order": "antiferromagnetic"}, "run_times": {"this_property": ["Our DFT code, r²SCAN single point with Bader charges (16 atoms, 324 k-points, spin-polarised): 32 s on 16 vCPUs (AMD EPYC)."]}}